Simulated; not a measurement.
{"formula": "In3O3N", "space_group": "R-3m", "property": "lattice thermal conductivity", "of": {"temperature_K": 300}, "method": {"name": "the phonons' Boltzmann equation with three-phonon, four-phonon and isotope scattering, and wave-like tunnelling between branches, on forces from r²SCAN", "program": "The DFT code, phono3py 4.13 and FourPhonon 1.3, with our own scripts for the force constants", "known_error": "In our test of r²SCAN near 300 K on 44 crystals that are bonded in three dimensions, it lay typically 13% above single crystals' measured values and 50% above polycrystals', and one in ten was off by a factor of 2."}, "notes": ["The conductivity is a mean over directions, for the perfect lattice as it is at 0 K, whether or not that survives to this temperature.", "The force constants were fitted to the forces in 86 randomly displaced supercells, with Born charges found by perturbation theory with r²SCAN.", "The strongest bonds set the cubic forces' share, which says little of a loosely held atom.", "The carriers' medians are weighted by the heat that each mode carries, and that of the free path needn't be the product of the other two. These medians follow whichever modes still carry the heat, so more scattering can raise them.", "Branches are counted from the lowest at each wavevector.", "The phonons' mesh has 729 wavevectors, and a listed mode's share of the heat is that of all its equivalent wavevectors together. The modes nearest Γ also stand for the longer waves that the mesh misses, so their shares, and those of the lowest frequencies, depend on the mesh.", "Tunnelling between branches is in the conductivity, and is left out of the shares of the heat and of the medians.", "The crystal is taken as perfectly ordered, and any mixing of its elements on one kind of site, as in a solid solution, would usually lower the conductivity, and greatly if their masses differ widely.", "An element's sites are numbered in the order in which the structure lists them.", "Wavevectors q are in the reciprocal axes of the conventional cell.", "The remaining notes are on the crystal's structure and ground state.", "The gap of an oxide of Zn, Cd, In or tetravalent Sn in r²SCAN is often half the real one."], "caution": "The crystal's structure or ground state is in some doubt; see the notes after the results.", "values": {"conductivity_W_per_m_K": 20, "conductivity_by_axis_W_per_m_K": {"a": 19, "b": 19, "c": 21}, "isotopically_pure_conductivity_W_per_m_K": 20, "conductivity_in_100_nm_grains_W_per_m_K": 7.5, "conductivity_by_axis_within_one_100_nm_grain_W_per_m_K": {"a": 7.3, "b": 7.3, "c": 8.0}, "frequency_below_which_heat_is_carried_in_100_nm_grains_cm-1": {"50%": 76, "90%": 180}, "percent_of_heat_by_the_lowest_three_branches_in_100_nm_grains": 62, "lattice_thermal_diffusivity_mm2_per_s": 8.1, "isochoric_heat_capacity_MJ_per_m3_K": 2.42, "heat_carriers": {"median_free_path_nm": 220, "median_speed_km_per_s": 2.9, "median_lifetime_ps": 65, "percent_of_heat_capacity_that_carries_half_the_heat": 0.6}, "frequency_below_which_heat_is_carried_cm-1": {"50%": 54, "90%": 121}, "percent_of_heat_by_frequency_cm-1": {"0 to 20": 10, "20 to 40": 25, "40 to 60": 27, "60 to 80": 15, "80 to 100": 8, "100 to 120": 4, "120 to 140": 2, "140 to 160": 2, "160 to 180": 2, "over 180": 4}, "percent_of_heat_by_branch": {"1": 25, "2": 34, "3": 23, "4": 3, "5": 2, "6": 3, "7 to 42": 10}, "modes_that_carry_the_most_heat": [{"branch": 3, "at": "q = (1/9, 0, 0)", "equivalent_wavevectors": 6, "frequency_cm-1": 40, "speed_km_per_s": 5.9, "lifetime_ps": 160, "percent_of_heat": 8.7}, {"branch": 2, "at": "q = (1/9, 0, 0)", "equivalent_wavevectors": 6, "frequency_cm-1": 20, "speed_km_per_s": 3.0, "lifetime_ps": 250, "percent_of_heat": 3.7}, {"branch": 1, "at": "q = (1/9, 0, 0)", "equivalent_wavevectors": 6, "frequency_cm-1": 18, "speed_km_per_s": 2.8, "lifetime_ps": 280, "percent_of_heat": 3.6}, {"branch": 3, "at": "q = (1/9, 0, 1/3)", "equivalent_wavevectors": 6, "frequency_cm-1": 57, "speed_km_per_s": 5.7, "lifetime_ps": 70, "percent_of_heat": 3.3}, {"branch": 2, "at": "q = (1/9, 0, 1/3)", "equivalent_wavevectors": 6, "frequency_cm-1": 31, "speed_km_per_s": 3.3, "lifetime_ps": 210, "percent_of_heat": 3.2}, {"branch": 3, "at": "q = (0, 1/9, 1/3)", "equivalent_wavevectors": 6, "frequency_cm-1": 54, "speed_km_per_s": 5.5, "lifetime_ps": 65, "percent_of_heat": 2.9}, {"branch": 3, "at": "q = (0, 0, 1/3)", "equivalent_wavevectors": 2, "frequency_cm-1": 43, "speed_km_per_s": 6.1, "lifetime_ps": 120, "percent_of_heat": 2.8}, {"branch": 2, "at": "q = (0, 1/9, 1/3)", "equivalent_wavevectors": 6, "frequency_cm-1": 31, "speed_km_per_s": 3.1, "lifetime_ps": 190, "percent_of_heat": 2.7}], "heat_capacity_weighted_anharmonic_linewidth_percent_of_frequency": 1.5, "cubic_forces_at_classical_thermal_displacements_percent_of_harmonic": 18, "four_phonon_percent_of_heat_carrying_phonons_scattering": 6, "tunnelling_percent_of_conductivity": 2}, "structure": {"cell": {"a": 6.438, "c": 16.04}, "sites": [["In", "3a", 0, 0, 0], ["In", "6c", 0, 0, 0.3642], ["In", "9d", 0.5, 0, 0.5], ["O", "18h", 0.1578, 0.8422, 0.0815], ["N", "6c", 0, 0, 0.2333]], "relaxed_in": "r²SCAN", "starting_structure": "a calculated one from the Materials Project"}, "ground_state": {"method": "r²SCAN", "program": "dft", "energy_above_hull_meV_per_atom": 42, "magnetic_order": "none"}, "notes_on_the_results": {"notes": ["The conductivity would be 6% higher without four-phonon scattering, and unchanged in the relaxation-time approximation.", "Our own correction for the longest sound waves, which phono3py's mesh samples poorly, gives 15% of the conductivity.", "The grains' walls are taken to scatter every phonon. The conductivity in grains includes 0.28 W/(m K) of tunnelling, which was calculated again with the walls' scattering added to the modes' widths. The values by axis within one grain include tunnelling.", "By the fitted force constants, the lowest optical mode at Γ is 75 cm⁻¹, moving the atoms mostly perpendicular to c, with 97% of its kinetic energy on In (97% on In3); and the lowest mode of the waves that double the cell, at q = (1/2, 0, 1/2), is 65 cm⁻¹, moving the atoms mostly perpendicular to c, with 88% of its kinetic energy on In (59% on In3 and 16% on In2). A mode can be low because its atoms are heavy, so these shares needn't show which atom is held most loosely.", "A separate calculation of its harmonic spectrum, by frozen waves, found no imaginary mode at its own wavevectors.", "The remaining notes are on the crystal's structure and ground state.", "Learned potentials relaxed some other structures of this formula and put them higher, and DFT didn't calculate them, so one may still be lower."]}, "run_times": {"this_property": ["Drawing of randomly displaced supercells: 2 s on 4 vCPUs (AMD EPYC).", "r²SCAN single point, 88 runs: from 5 s (42 atoms, 12 k-points) to 23 s (70 atoms, 2×2×2 k-mesh) on 16 vCPUs, summing to 16 min.", "r²SCAN single point, 2 runs (42 atoms, 9 k-points): 22 to 24 s each on 4 vCPUs (Intel Xeon).", "r²SCAN DFPT permittivity and Born charges with their ground state (14 atoms, 6×6×6 k-mesh, further k-points of its own for the field's response): 40 s on 16 vCPUs (AMD EPYC).", "phono3py and FourPhonon, phonon Boltzmann transport with three-phonon scattering and randomly sampled four-phonon processes, after a fit of force constants to given forces (14 atoms, 729 three-phonon q-points): 5.3 min on 16 vCPUs (AMD EPYC).", "Together these used 6.0 vCPU-hours."]}}